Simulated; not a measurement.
{"formula": "Hf3NbZn8", "space_group": "P3m1", "property": "magnetic ground state among collinear orders", "method": {"name": "r²SCAN", "program": "dft", "known_error": "On metals with no moment on V to Ni or in an f shell in our tests, it told rightly whether a magnet has a net moment or is an antiferromagnet in 4 of 7, gave moments to 7 of 18 that have no magnetic order, and made weak magnets' moments several times too large. Its competing phases and elements may have used any of our builds. Put on one zero, their energies agreed within 0.13 meV per atom in nine of ten, but about one magnetic run in fifty ended in another state."}, "notes": ["The moments are spins alone, and a site's is that within a sphere whose radius is about 0.4 of its atom's shortest bond.", "A label such as Hf1 counts that element's sites, in the structure's order.", "The values with spin–orbit coupling rest on a further run, with no atom moved and the spins started along c. All the others leave it out.", "r²SCAN can give a metal moments that are too large, or that the real one lacks, and can choose the wrong order."], "caution": "Some of these results are doubtful; see the notes after them.", "values": {"magnetic_order": "ferromagnetic", "kind_of_order_is_decided_in_this_method": false, "net_moment_μB_per_formula_unit": 3.43, "magnetisation_T": 0.21, "site_moments_μB": {"Hf1": 0.34, "Hf2": 0.57, "Hf3": 0.5, "Nb": 0.77}, "spin_polarisation_at_fermi_level_percent": -35, "with_spin_orbit": {"sizes_of_spin_moments_μB": {"Hf": {"from": 0.34, "to": 0.59}, "Nb": 0.77}, "net_spin_moment_μB_per_formula_unit": 3.5}, "without_it_on_the_same_k_points": {"sizes_of_spin_moments_μB": {"Hf": {"from": 0.35, "to": 0.59}, "Nb": 0.77}, "net_spin_moment_μB_per_formula_unit": 3.53}, "list_of_orders": [{"order": "parallel spins", "energy_meV_per_magnetic_atom": 0}, {"order": "spins opposed in all of the Hf3–Nb pairs at 2.98 Å, none of the Hf1–Hf2 pairs at 3.07 Å, none of the Hf1–Nb pairs at 3.15 Å and none at 6.03 Å (1.0 μB on Nb)", "energy_meV_per_magnetic_atom": 5.1}, {"order": "spins opposed in none of the Hf3–Nb pairs at 2.98 Å, none of the Hf1–Hf2 pairs at 3.07 Å, all of the Hf1–Nb pairs at 3.15 Å and all at 6.03 Å (0.4 μB on Nb)", "energy_meV_per_magnetic_atom": 7.0}, {"order": "Hf opposed to Nb (spins opposed in all of the Hf3–Nb pairs at 2.98 Å, none of the Hf1–Hf2 pairs at 3.07 Å, all of the Hf1–Nb pairs at 3.15 Å and all at 6.03 Å) (0.2 to 0.5 μB on Hf and 0.4 μB on Nb)", "energy_meV_per_magnetic_atom": 37}]}, "structure": {"cell": {"a": 5.145, "c": 8.259}, "sites": [["Hf", "1a", 0, 0, 0], ["Hf", "1a", 0, 0, 0.3717], ["Hf", "1b", "1/3", "2/3", 0.511], ["Nb", "1b", "1/3", "2/3", 0.8718], ["Zn", "1c", "2/3", "1/3", 0.4378], ["Zn", "1c", "2/3", "1/3", 0.9378], ["Zn", "3d", 0.4944, 0.5056, 0.1863], ["Zn", "3d", 0.8382, 0.1618, 0.691]], "relaxed_in": "r²SCAN", "starting_structure": "a calculated one from the Alexandria database"}, "ground_state": {"method": "r²SCAN", "program": "dft", "energy_above_hull_meV_per_atom": 12}, "notes_on_the_results": {"notes": ["By their coarse meshes of k-points, the list's energies can be several meV off.", "The polarisation is averaged over about 0.1 eV, and is negative since it favours the minority spin.", "The magnetic order is undecided, since the lowest states are too close to rank with confidence. One of them has opposed spins and no net moment, and the values are for another.", "This is the lowest state found from 34 collinear starts. The list's distances and energies, per magnetic atom, are from rougher runs with fewer k-points, on the structure relaxed from parallel spins. With the two compared states relaxed and with the full k-points, the best other state lies 4.0 meV per magnetic atom higher. The list leaves out further states, from +14.1 up. The atoms that count as magnetic here are 2/3 of the Hf and all of the Nb."]}}